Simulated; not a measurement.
{"series": "The Σ5 (430)/(100)[001] asymmetric tilt boundary in fcc crystals", "what_changes": "the crystal", "about": "These values are gathered from the members' own records, and the series may have further members that aren't given here. A pair of members is compared in the methods that have both. The methods disagree on it if two put it in opposite orders, each by more than any stated margin, and it's otherwise too close to tell if one is within that margin. Signs are counted likewise. A percentage is null where the mean size is within the margin. Agreement between methods doesn't show that they're right.", "quantities": [{"quantity": "the boundary's energy, in J/m²", "methods_and_checks": [{"for": ["Ag", "Al", "Au", "Cu", "Ir", "Rh"], "about": "DFT at 0 K in the DFT code, on the lowest form that a search with potentials found, but for any that was set aside. r²SCAN relaxed it, and PBEsol and RPBE are single points, scaled to their own bulk volumes. The parted faces keep the boundary's repeat, with no larger reconstruction, and may keep part of the boundary. This sort missed its lab check, of clean boundaries in metals. The median of three of our higher-energy boundaries stood for a polycrystal. The energies were measured hot, and ours are at 0 K. Works of separation are unchecked."}, {"for": ["Co", "Pd"], "about": "DFT at 0 K in the DFT code, on the lowest form that a search with potentials found, but for any that was set aside. The parted faces keep the boundary's repeat, with no larger reconstruction, and may keep part of the boundary. This sort missed its lab check, of clean boundaries in metals. The median of three of our higher-energy boundaries stood for a polycrystal. The energies were measured hot, and ours are at 0 K. Works of separation are unchecked."}], "members": [{"member": "Ag", "r²SCAN": 0.549, "PBEsol": 0.668, "RPBE": 0.434}, {"member": "Al", "r²SCAN": 0.678, "PBEsol": 0.579, "RPBE": 0.509}, {"member": "Au", "r²SCAN": 0.388, "PBEsol": 0.533, "RPBE": 0.321}, {"member": "Co"}, {"member": "Cu", "r²SCAN": 1.014, "PBEsol": 1.058, "RPBE": 0.82}, {"member": "Ir", "r²SCAN": 1.814, "PBEsol": 1.987, "RPBE": 1.661}, {"member": "Pd"}, {"member": "Rh", "r²SCAN": 1.601, "PBEsol": 1.778, "RPBE": 1.441}]}, {"quantity": "the work of separation, in J/m²", "methods_and_checks": [{"for": ["Ag", "Al", "Au", "Cu", "Ir", "Rh"], "about": "DFT at 0 K in the DFT code, on the lowest form that a search with potentials found, but for any that was set aside. r²SCAN relaxed it, and PBEsol and RPBE are single points, scaled to their own bulk volumes. The parted faces keep the boundary's repeat, with no larger reconstruction, and may keep part of the boundary. This sort missed its lab check, of clean boundaries in metals. The median of three of our higher-energy boundaries stood for a polycrystal. The energies were measured hot, and ours are at 0 K. Works of separation are unchecked."}, {"for": ["Co", "Pd"], "about": "DFT at 0 K in the DFT code, on the lowest form that a search with potentials found, but for any that was set aside. The parted faces keep the boundary's repeat, with no larger reconstruction, and may keep part of the boundary. This sort missed its lab check, of clean boundaries in metals. The median of three of our higher-energy boundaries stood for a polycrystal. The energies were measured hot, and ours are at 0 K. Works of separation are unchecked."}], "members": [{"member": "Ag", "r²SCAN": 1.66, "PBEsol": 1.79, "RPBE": 0.96}, {"member": "Al", "r²SCAN": 1.59, "PBEsol": 1.75, "RPBE": 1.33}, {"member": "Au", "r²SCAN": 1.66, "PBEsol": 1.88, "RPBE": 0.94}, {"member": "Co"}, {"member": "Cu", "r²SCAN": 2.79, "PBEsol": 2.94, "RPBE": 1.95}, {"member": "Ir", "r²SCAN": 4.63, "PBEsol": 4.83, "RPBE": 3.74}, {"member": "Pd"}, {"member": "Rh", "r²SCAN": 3.78, "PBEsol": 4.06, "RPBE": 2.95}]}, {"quantity": "the excess volume, in Å³/Å²", "methods_and_checks": [{"for": ["Ag", "Al", "Au", "Cu", "Ir", "Rh"], "about": "DFT at 0 K in the DFT code, on the lowest form that a search with potentials found, but for any that was set aside. r²SCAN relaxed it, and PBEsol and RPBE are single points, scaled to their own bulk volumes. The parted faces keep the boundary's repeat, with no larger reconstruction, and may keep part of the boundary. This sort missed its lab check, of clean boundaries in metals. The median of three of our higher-energy boundaries stood for a polycrystal. The energies were measured hot, and ours are at 0 K. Works of separation are unchecked."}, {"for": ["Co", "Pd"], "about": "DFT at 0 K in the DFT code, on the lowest form that a search with potentials found, but for any that was set aside. The parted faces keep the boundary's repeat, with no larger reconstruction, and may keep part of the boundary. This sort missed its lab check, of clean boundaries in metals. The median of three of our higher-energy boundaries stood for a polycrystal. The energies were measured hot, and ours are at 0 K. Works of separation are unchecked."}], "members": [{"member": "Ag", "r²SCAN": 0.38}, {"member": "Al", "r²SCAN": 0.44}, {"member": "Au", "r²SCAN": 0.38}, {"member": "Co"}, {"member": "Cu", "r²SCAN": 0.31}, {"member": "Ir", "r²SCAN": 0.43}, {"member": "Pd"}, {"member": "Rh", "r²SCAN": 0.37}]}]}